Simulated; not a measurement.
{"formula": "YCuAu", "space_group": "Cmcm", "property": "orbital make-up of the electronic states", "method": {"name": "r²SCAN, with Löwdin's projections of the states", "program": "our DFT code", "known_error": "In our tests on 61 crystals, our DFT code and VASP agreed within 0.05 eV on a centre and 1 point on a share nine times in ten, but another choice of orbitals often changes a share by 10 to 60% of itself, and typically moves a centre by 0.1 eV, or by 0.3 for an early metal's d and 0.7 for a metal's p."}, "notes": ["Our DFT code projects the states on free atoms' orbitals, made orthogonal by Löwdin's method, and our own script averages over energy, so counts and shares are approximate.", "A shell's centre is the mean energy of the middle 80% of its filled states, over all its element's atoms, and its marks are the means around their 10% and 90% points. Its count includes its share of the bonds, so a formally empty shell has one too.", "Energies are from the Fermi level, and states are counted down to −12 eV, or −17 for Y 4d. A shell may have gaps between its marks, so its centre is a mean and needn't be a level. Weight in a distant band can pull a mark far out, and the centre too.", "Densities of states are of both spins, and are converged to about 5%, except beside narrow peaks and in dips. Those at the Fermi level are averaged over about 0.1 eV, so beside a steep edge they take in its tail.", "The rest of the states lies in shells that aren't named, such as most elements' outer s, or in no orbital, as between the atoms. Most metals' empty p shells aren't projected on, so their neighbours' counts and shares take in part of that weight.", "The d shell of Y is wide enough to take in part of the neighbours' states, so its weight in the filled states and at the Fermi level can be too high.", "These states are calculated without spin–orbit coupling, which would split Au 5d."], "structure": {"cell": {"a": 3.683, "b": 16.456, "c": 3.889}, "sites": [["Y", "4c", 0, 0.1138, 0.25], ["Cu", "4c", 0, 0.4595, 0.25], ["Au", "4c", 0, 0.2981, 0.25]], "relaxed_in": "r²SCAN", "starting_structure": "a calculated one from the Alexandria database"}, "values": {"filled_shells": {"Y 4d": {"electrons_per_atom": 2.2, "centre_eV": -2.6, "lower_mark_eV": -5.6, "upper_mark_eV": -0.3}, "Cu 3d": {"electrons_per_atom": 9.7, "centre_eV": -3.24, "lower_mark_eV": -4.2, "upper_mark_eV": -2.4}, "Au 5d": {"electrons_per_atom": 9.6, "centre_eV": -4.77, "lower_mark_eV": -5.7, "upper_mark_eV": -3.4}}, "states_at_the_fermi_level_per_eV_per_atom": 0.44, "mean_states_per_eV_per_atom_in_ranges_from_the_fermi_level": {"−1.5 to 0 eV": 0.39, "−0.3 to 0 eV": 0.49, "0 to 0.3 eV": 0.4, "0 to 1.5 eV": 0.55}, "shares_at_the_fermi_level_percent": {"Y 4d": 55, "Cu 3d": 5, "Au 5d": 3, "the rest": 37}, "states_at_the_fermi_level_per_eV_per_atom_of_its_element": {"Y 4d": 0.72, "Cu 3d": 0.069, "Au 5d": 0.036}}, "ground_state": {"method": "r²SCAN", "program": "our DFT code", "energy_above_hull_meV_per_atom": 68, "magnetic_order": "none"}, "notes_on_the_results": {"notes": ["Within 1.5 eV of the Fermi level the density of states, per eV and atom and averaged over about 0.1 eV, is highest (0.86) at +1.20 eV. It stays above half of that from +0.43 to +1.48 eV. Within 1.5 eV of the Fermi level it is lowest (0.27) at the lower end of that range."]}, "run_times": {"this_property": ["Our DFT code, r²SCAN single point with density of states (6 atoms, 900 k-points, 5,508-point k-mesh for the density of states): 16 s on 16 vCPUs (AMD EPYC)."]}}